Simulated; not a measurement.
{"property": "capture of carriers at a defect's level", "host": "bixbyite In₂O₃", "formula": "In2O3", "space_group": "Ia-3", "defect": "Os on a site of In", "symbol": "Os_In", "level": "(+3/+2)", "lies_on": "site 2 of In's 2 kinds (6 O at a mean 2.19 Å in the crystal)", "method": "Every value is calculated by DFT, and not measured, in our plane-wave PAW DFT code. Each is under its method's name: the screened hybrid HSE06; DD-r²SCAN, which is r²SCAN with a share of 1/ε∞ = 0.232 of unscreened exact exchange; the middle-range hybrid HISS; or plain r²SCAN, whose gap is too narrow. The cell has 160 sites, on r²SCAN's lattice, with one mean-value k-point and smooth cutoffs centred on 510 eV (HSE06 and HISS) and 540 eV (DD-r²SCAN and r²SCAN). Each charge's start came from a search of many sites, shapes and spins in r²SCAN and HSE06. HSE06 relaxed those starts. To find two states that a downhill path joins, one charge's structure is then given the other charge and relaxed. Each method relaxed both states at those spins, and followed each along the line through the minima, with closed shells kept unpolarised. Lower electronic states were searched for at both minima's structures, and not at the other points. The points take a looser SCF tolerance than the default, which moved a test's energy by under 0.2 meV. Where the carrier leaves its orbital on the defect, the difference of the two curves is extended as a straight line. Levels have Kumagai and Oba's correction (Phys. Rev. B 89, 195205), and count from that method's own band edges. The ions beyond the cell are added, as a second vibration that a point charge displaces, to the relaxation energies, Huang–Rhys factors, light, barriers and cross-sections. Cross-sections follow Alkauskas, Yan and Van de Walle (Phys. Rev. B 90, 075202), on each method's anharmonic curves. All take HSE06's electron–phonon coupling with the bands within 26 meV of the edge, uncorrected for the cell's charge, and a point charge's Sommerfeld factor at HSE06's harmonic mean mass. That analysis is by our own code. There is no spin–orbit coupling, dispersion term, vibrational entropy or narrowing of the gap by vibrations.", "lab_check": {"result": "This kind missed most of the marks that were set before it was compared with measurements. Only its levels passed. The figures are HSE06's, mostly for Si, Ge and GaN, and no gate oxide or silicon nitride was checked.", "levels": "Passed in HSE06 and DD-r²SCAN, and missed in the other two. 55 of 57 were found, and missed by 0.13 eV on average (10% of the gap), and by up to 0.67. DD-r²SCAN's missed by 0.13, HISS's by 0.18 and r²SCAN's by 0.28. Differences within a host missed by 0.14 eV, which is 90% of their mean size, though those over 0.2 eV had the right sign in 93% of pairs. The only three in oxides (Ga₂O₃ and ZnO) were all about 0.4 eV too shallow (34 to 71% of their depth). HSE06's gaps of GaN and AlN are 8% too narrow, and the other hybrids' 5 to 16% too wide. Oxides' gaps may be further off.", "relaxation_energies": "Missed. 20 were too large by 0.17 eV on average (53% of the measured mean), as an offset and not a factor, and the other hybrids' were larger still. In GaN about 0.07 eV of that comes from how the measured ones are defined. Changes within a host were good to 28%, and those over 0.1 eV had the right sign in 96% of pairs. Ten phonon energies were 37% too low, largely as they leave out the ions beyond the cell.", "light": "Missed. All 16 energies were too low, by 0.45 eV on average (17%; DD-r²SCAN's missed by 12% and HISS's by 11%) and by up to 1.3 in ZnO, though changes over 0.2 eV within a host all had the right sign. Ten widths in GaN were within 11% on average, but their order was unreliable.", "cross_sections": "Missed badly. 30 of 44 got a value. The 16 that release under three times their relaxation energy were off by a median factor of 10, and by up to 10⁵. The other 14 were off by a median factor of about 6,000, and by up to 10¹⁰ or more, nearly all too low, as were all 7 at attractive centres.", "barriers": "Missed. The cross-sections' own had a value for only 11, which missed by 0.02 eV on average, or as much as their size. Of the 16 classical barriers on the curves, 8 were under 0.1 eV, and the rest were 0.12 to 2.3 eV. So a high barrier or a small cross-section here doesn't show that the real capture is slow."}, "known_error": "A random sample, of 69 levels of 25 defects, was repeated in HSE06 in a cell about twice as large, at one k-point. In gaps over 2 eV the levels moved by 0.3% of the gap on average, the relaxation energies by 1.5% of their mean and the barriers by 5% of theirs. In narrower gaps those were 1.3%, 7% and 27%, the last mostly in a few cases. Cross-sections typically moved under twofold, but at worst by over 10⁵ (in Ge). By the later, fuller set of those repeats, about one in nine distances between the minima, and one in seven Huang–Rhys factors, moved by 10% or more. Searching 26 crossings in all coordinates changed their barriers by about 20% of their mean, and lowered 5 by over 0.1 eV. In a small cell, VASP's HSE06 repeated 172 sums of the two relaxation energies to 0.3% of their mean in the wider gaps, and to 0.5% in the narrower. In one more it ended in another electronic state, and was 55% higher. A barrier that rests on an extended curve is rough. Searching 47 defects again, with three times the random moves, found a state that was over 0.1 eV lower at 5 of their 154 stable charges (3%), all in oxides.", "definitions": "Q is the mass-weighted distance along the straight line from the higher charge's minimum (x = 0) to the lower's (x = 1). A charge's relaxation energy is its energy at the other's structure above its own minimum. Its phonon energy is from the cell's curvature along Q about that minimum, and its Huang–Rhys factor counts the phonons in its relaxation. A barrier on the curves is the least classical energy at which the two states meet, with the carrier at its band's edge. Tunnelling or a crossing off the line can make a real activation energy far lower, and a repulsive centre's field adds to it. Marcus's is (released − λ)²/4λ, for the mean relaxation energy λ, where the two are within twofold. A capture is inverted if it releases more than the final charge's relaxation energy. Light's energies are vertical ones, between the level and that band's edge. They're given where they lie in the gap and both charges keep the carrier on the defect, and don't show that it glows. A width is at half height, for a Gaussian. It takes one vibration along the line for all those in the cell, and so is narrower than they would give wherever soft and stiff ones both take part. A cross-section is for direct capture by many phonons alone, into one final structure, and is the coefficient over √(3kT/m), with the density-of-states mass. It leaves out capture through excited or hydrogen-like states, other vibrations, Auger capture and light, so a real one can be far larger. The carrier is taken to be in its band, though many oxides trap holes by themselves. A host's atom between the sites, with an empty site beside it, has sometimes just swung aside by about 1 Å, with its bonds whole. A small v is a vacancy.", "notes_with_values_in_HSE06_unless_they_name_another_method": ["In this host HSE06 traps a hole with no defect, about 0.12 eV from its band's edge. So a defect binds one only by as much as its level is deeper than that.", "Some of these results are doubtful; see the notes after them."], "band_gap_eV": {"HSE06": 2.6, "DD-r²SCAN": 3.52, "HISS": 3.55, "r²SCAN": 1.67}, "level_above_valence_band_eV": {"HSE06": 0.99, "DD-r²SCAN": 1.28, "HISS": 1.19, "r²SCAN": 0.48}, "distance_between_the_minima_u½Å": {"HSE06": 2.51, "DD-r²SCAN": 2.54, "HISS": 2.59, "r²SCAN": 2.3}, "longest_move_of_an_atom_Å": {"HSE06": 0.15, "DD-r²SCAN": 0.15, "HISS": 0.16, "r²SCAN": 0.13}, "part_of_each_relaxation_energy_from_ions_beyond_the_cell_eV": 0.22, "states": [{"charge": 3, "net_spin_μB": 2, "structure_in_HSE06": "One Os lies on a 6-fold site of In, with 6 O at 1.85 to 2.08 Å.", "relaxation_energy_eV": {"HSE06": 0.97, "DD-r²SCAN": 1.03, "HISS": 1.12, "r²SCAN": 0.78}, "phonon_energy_meV": {"HSE06": 33, "DD-r²SCAN": 34, "HISS": 35, "r²SCAN": 32}, "Huang_Rhys_factor": {"HSE06": 26.0, "DD-r²SCAN": 27.0, "HISS": 29.0, "r²SCAN": 21.0}}, {"charge": 2, "net_spin_μB": 3, "structure_in_HSE06": "One Os lies on a 6-fold site of In, with 6 O at 1.95 to 2.02 Å.", "relaxation_energy_eV": {"HSE06": 1.12, "DD-r²SCAN": 1.19, "HISS": 1.28, "r²SCAN": 0.92}, "phonon_energy_meV": {"HSE06": 34, "DD-r²SCAN": 35, "HISS": 36, "r²SCAN": 33}, "Huang_Rhys_factor": {"HSE06": 29.0, "DD-r²SCAN": 31.0, "HISS": 33.0, "r²SCAN": 24.0}}], "electron_capture": {"reaction": "Os_In(+3) + e⁻ → Os_In(+2)", "centre": "attractive", "energy_released_eV": {"HSE06": 1.61, "DD-r²SCAN": 2.24, "HISS": 2.35, "r²SCAN": 1.19}, "barrier_rests_on_an_extended_curve_in": "HSE06, DD-r²SCAN, HISS and r²SCAN", "barrier_on_the_curves_eV": {"HSE06": 0.05, "r²SCAN": 0.02}, "Marcus's_barrier_eV": {"HSE06": 0.08, "DD-r²SCAN": 0.29, "HISS": 0.28, "r²SCAN": 0.03}, "emitted_light_eV": {"HSE06": 0.5, "DD-r²SCAN": 1.06, "HISS": 1.07, "r²SCAN": 0.27}, "its_width_at_0_K_eV": {"DD-r²SCAN": 0.54, "HISS": 0.56}, "absorbed_light_that_frees_the_carrier_eV": {"HSE06": 2.58, "DD-r²SCAN": 3.27, "HISS": 3.47}, "doubts_on_the_cross_section": "The coupling along the line is very weak, as it is where symmetry forbids it, so other vibrations, or a band just past the edge, may carry the capture. An attractive centre often captures much faster through its hydrogen-like states.", "direct_multiphonon_cross_section_at_300_K_cm²": {"HSE06": 1.6e-18, "DD-r²SCAN": 2.1e-20, "HISS": 2.8e-20, "r²SCAN": 3.8e-18}, "its_range_among_the_hybrids_in_decades": 1.9, "in_HSE06": {"coupling_eV_per_u½Å": 0.0002, "coupling_taken_at": "Os_In(+2)", "Sommerfeld_factor_at_300_K": 22.0, "coefficient_at_300_K_cm³_per_s": 4.1e-11, "cross_section_cm²": {"150 K": 2.1e-18, "450 K": 1.4e-18}, "its_activation_energy_near_300_K_eV": -0.01}}, "hole_capture": {"reaction": "Os_In(+2) + h⁺ → Os_In(+3)", "centre": "repulsive", "energy_released_eV": {"HSE06": 0.99, "DD-r²SCAN": 1.28, "HISS": 1.19, "r²SCAN": 0.48}, "barrier_on_the_curves_eV": {"HSE06": 0.0, "DD-r²SCAN": 0.02, "HISS": 0.0, "r²SCAN": 0.03}, "Marcus's_barrier_eV": {"HSE06": 0.0, "DD-r²SCAN": 0.01, "HISS": 0.0, "r²SCAN": 0.04}, "emitted_light_eV": {"DD-r²SCAN": 0.25, "HISS": 0.08}, "absorbed_light_that_frees_the_carrier_eV": {"HSE06": 2.11, "DD-r²SCAN": 2.46, "HISS": 2.48, "r²SCAN": 1.4}, "doubts_on_the_cross_section": "A point charge overstates the repulsion of so heavy or weakly screened a carrier.", "direct_multiphonon_cross_section_at_300_K_cm²": {"HSE06": "under 1e-24", "DD-r²SCAN": "under 1e-24", "HISS": "under 1e-24", "r²SCAN": "under 1e-24"}, "in_HSE06": {"coupling_eV_per_u½Å": 0.0075, "coupling_taken_at": "Os_In(+3)", "Sommerfeld_factor_at_300_K": 2.3e-10}}, "agreement_between_methods": {"the_level_lies": {"in the gap's lower half": "HSE06, DD-r²SCAN, HISS and r²SCAN"}, "the_lower_barrier_on_the_curves_is": {"the hole's": "HSE06, DD-r²SCAN and HISS", "neither, within 0.05 eV or both too high": "r²SCAN"}, "the_electron's_capture_is": {"inverted": "HSE06, DD-r²SCAN, HISS and r²SCAN"}, "the_hole's_capture_is": {"inverted": "HSE06, DD-r²SCAN and HISS", "not inverted": "r²SCAN"}, "range_of_λ_among_the_hybrids_as_percent_of_its_mean": 14}, "atoms_in_HSE06": {"orbital_that_takes_the_carrier": "By Löwdin's projections at x = 0.5 and one k-point, which can make like atoms differ, it has 48% on Os1 (mostly d), 13% on O2 (mostly p), 13% on O1 (mostly p), 6% on O3 (mostly p) and 6% on O4 (mostly p), and 1% on the half of the atoms that is furthest from the defect.", "bonds_and_near_distances_that_change_most_Å_from_+3_to_+2": ["O1–In4 2.379 → 2.208", "In3–O2 2.379 → 2.209", "O1–Os1 1.850 → 1.971", "O2–Os1 1.850 → 1.969", "In2–O3 2.345 → 2.260", "O4–In1 2.344 → 2.260"], "columns": "atom | place at x = 0, in Å from the defect's middle | move to x = 1, in Å | moments at x = 0 and 1, in μB | Bader charges likewise", "nearest_atoms": ["Os1 | 0.00 0.00 0.00 | -0.08 0.00 0.00 | 1.30 2.10 | 2.61 2.41", "O1 | -0.57 -1.14 -1.34 | 0.00 -0.10 -0.10 | 0.10 0.14 | -1.08 -1.20", "O2 | -0.57 1.14 1.34 | 0.00 0.10 0.10 | 0.10 0.14 | -1.08 -1.20", "O3 | 1.35 0.86 -0.96 | -0.02 0.04 -0.04 | 0.13 0.14 | -1.12 -1.19", "O4 | 1.35 -0.86 0.96 | -0.02 -0.03 0.04 | 0.13 0.14 | -1.12 -1.19", "O5 | -1.20 -1.30 1.09 | -0.04 0.05 -0.02 | 0.02 0.05 | -1.23 -1.23", "O6 | -1.20 1.30 -1.09 | -0.04 -0.05 0.03 | 0.02 0.05 | -1.23 -1.23", "In1 | 0.31 -2.21 2.57 | 0.02 0.02 -0.01 | 0.01 0.02 | 1.97 1.97", "In2 | 0.31 2.21 -2.57 | 0.02 -0.02 0.01 | 0.01 0.02 | 1.97 1.97", "In3 | 0.39 2.94 2.56 | -0.01 -0.03 -0.02 | 0.00 0.01 | 1.97 1.98", "In4 | 0.39 -2.94 -2.56 | -0.01 0.03 0.02 | 0.00 0.01 | 1.98 1.98"]}, "curves_in_HSE06": {"columns": "x | Q in u½Å | the cell's energy in eV above its own minimum, of Os_In(+3) | of Os_In(+2). Brackets mark a point that the curve leaves out, as one charge's electrons are changing their state there or before it, and a dash one that wasn't obtained.", "points": ["-1.62 | -4.07 | 2.616 | –", "-1.22 | -3.06 | 1.416 | –", "-0.82 | -2.06 | 0.617 | –", "-0.42 | -1.05 | 0.153 | (1.673)", "0.00 | 0.00 | 0.000 | 0.893", "0.25 | 0.63 | 0.051 | 0.499", "0.50 | 1.25 | 0.197 | 0.220", "0.75 | 1.88 | 0.432 | 0.055", "1.00 | 2.51 | 0.747 | 0.000", "1.40 | 3.51 | 1.399 | 0.138", "1.83 | 4.59 | (2.134) | 0.602", "2.26 | 5.67 | – | 1.409", "2.70 | 6.78 | – | 2.619"]}, "host_crystal": {"primitive_cell_Å": ["5.0785 5.0785 5.0785", "5.0785 -5.0785 -5.0785", "-5.0785 5.0785 -5.0785"], "supercell_matrix": [[-1, 1, 0], [-1, -1, -2], [-1, -2, -1]], "nearest_image_Å": 14.4, "means_over_directions_in_r²SCAN": {"optical_permittivity": 4.31, "static_permittivity": 10.5, "mean_longitudinal_optical_phonon_meV": 70}, "masses_of_one_band_and_valley_in_HSE06": {"electron": {"density_of_states": 0.22, "harmonic_mean": 0.22}, "hole": {"density_of_states": 5.0, "harmonic_mean": 4.4}}}, "notes_on_the_results": {"notes_with_values_in_HSE06_unless_they_name_another_method": ["This Os_In(+2) lies 0.37 eV above the lowest that was found at that charge, which lies on site 1 of In's 2 kinds (6 O at a mean 2.18 Å in the crystal). The level between the two charges' lowest states, which needs a change of site, is at 0.62 eV from the valence band's edge."]}, "run_times": ["HSE06 relaxation and search for lower electronic states in our DFT code, 4 runs (160 atoms): 26 to 56 s each on one H100.", "HSE06 in our DFT code: both charges' relaxations, the points of both curves, and the searches for lower electronic states (160 atoms): 251 s on one H100.", "HSE06 relaxation of the perfect supercell, and band edges in the primitive cell, in our DFT code (160 atoms): 18 s on one H200.", "HSE06 electron–phonon couplings with the band edges in our DFT code (160 atoms): 299 s on one H100.", "DD-r²SCAN in our DFT code: both charges' relaxations, the points of both curves, and the searches for lower electronic states (160 atoms): 365 s on one H100.", "DD-r²SCAN relaxation of the perfect supercell, and band edges in the primitive cell, in our DFT code (160 atoms): 17 s on one H100.", "HISS in our DFT code: both charges' relaxations, the points of both curves, and the searches for lower electronic states (160 atoms): 357 s on one H100.", "HISS relaxation of the perfect supercell, and band edges in the primitive cell, in our DFT code (160 atoms): 38 s on one H200.", "r²SCAN in our DFT code: both charges' relaxations, the points of both curves, and the searches for lower electronic states (160 atoms): 1,117 s on 32 vCPUs (AMD EPYC 9755).", "r²SCAN relaxation of the perfect supercell, and band edges in the primitive cell, in our DFT code (160 atoms): 28 s on 32 vCPUs (AMD EPYC)."]}